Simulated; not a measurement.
{"formula": "HoIn", "space_group": "Pm-3m", "property": "optical response and colour of a metal", "method": {"name": "r²SCAN", "program": "our DFT code", "known_error": "In our tests on 21 metals, its reflectance near 633 nm missed the measured one by 4 percentage points in the median, but by 19 to 28 in copper, TiN and AuAl₂, and in an earlier test by 38 in VN."}, "notes": ["The spectrum is that of independent particles, without local fields or spin–orbit coupling. The free electrons' damping isn't calculated, but taken as 0.1 eV. The transitions between bands are smeared by 0.1 eV, and their lifetimes, which would smooth peaks and dips, are left out.", "A reflectance is a flat surface's at normal incidence, and the colour is that of its mirror reflection in daylight. They and ε are means over polarisations. The film is free-standing and has that mean ε, and the sunlight is AM1.5G. The sphere is far smaller than the wavelength, and a value for a range is a mean over photon energy.", "The 4f electrons of Ho are held in the core, so every transition from or to them is missing.", "The lowest plasmon is taken as the first energy at which ε₁ rises through zero with an ε₂ under 2, or under 5 if that zero is sharp. The strongest peak of energy loss can lie far higher. Over 8 eV ε₁ often grazes zero, so the plasmon can be many eV wide, and another zero could have counted. Its energy hasn't been tested against measurement.", "The remaining notes are on the crystal's structure and ground state.", "A real form can lie above another if it is made at high pressure or temperature. DFT can also misrank two forms, as r²SCAN puts rutile above anatase, and hcp Co above bcc.", "Ho is calculated as trivalent, with its 4f electrons held in the core, so their moment and levels are left out. Its PAW file is pslibrary's, regenerated with an added f projector that was set by agreement with VASP."], "values": {"unscreened_plasma_energy_of_free_electrons_eV": 4.14, "lowest_plasmon_eV": 12.8, "interband_onset_eV": null, "reflectance_percent": {"450 nm": 64, "550 nm": 61, "633 nm": 61, "650 nm": 62}, "permittivity_at_633_nm": {"ε1": -4.5, "ε2": 27}, "interband_ε2": {"0.5 eV": 7.3, "0.75 eV": 15, "1 eV": 33, "1.25 eV": 45, "1.5 eV": 36, "2 eV": 26, "3 eV": 12, "5 eV": 4.5}, "plasmonic_quality_−ε1/ε2_at_633_nm": 0.17, "colour_CIELAB": {"L*": 82, "a*": 1, "b*": -2, "C*": 2}, "sunlight_absorbed_by_an_opaque_piece_percent": 39, "daylight_through_a_10_nm_film_percent": 18, "absorption_of_a_small_sphere_in_water_um2_per_um3": {"400 to 700 nm": 13, "700 to 1350 nm": 3.5}, "mean_interband_ε2_from_800_to_2500_nm": 29}, "structure": {"cell": {"a": 3.72}, "sites": [["Ho", "1a", 0, 0, 0], ["In", "1b", 0.5, 0.5, 0.5]], "relaxed_in": "r²SCAN", "starting_structure": "a measured one from the Crystallography Open Database"}, "ground_state": {"method": "r²SCAN", "program": "our DFT code", "energy_above_hull_meV_per_atom": 12, "magnetic_order_without_4f_moments": "none"}, "notes_on_the_results": {"notes": ["The mean ε₁ first rises through zero at 0.63 eV, but with an ε₂ of 17 that is too damped to count as a plasmon. The lowest zero that is sharp, or has little loss, is the plasmon at 12.80 eV.", "Up to 8 eV, the mean ε₂ of the transitions between bands has local peaks of 45 at 1.2 eV and 7.8 at 6.4 eV. It is already over 1 at 0.3 eV, the lowest energy that is looked at, so no onset is given. A clear window, in which it stays under 1 just above the plasmon, is looked for only where the plasmon lies under 5 eV.", "Between 0.5 and 5 eV, a small sphere of it in water absorbs with its most prominent peak at 4.72 eV, where its cross-section for each volume is 126 μm² per μm³ and ε is −2.8 + 3.9i. The sphere's plasmon needs ε₁ near −3.5 and a small ε₂.", "The remaining notes are on the crystal's structure and ground state.", "The crystal lies 12 meV per atom above another structure of this formula, one built by analogy with a form of YIn, in space group P4/mmm."]}, "run_times": {"this_property": ["Our DFT code, r²SCAN single point with independent-particle optics (2 atoms, 1,024 k-points, 21 empty bands): 21 s on 4 vCPUs (AMD EPYC)."]}}